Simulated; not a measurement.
{"formula": "Ba2AgF8", "space_group": "Immm", "property": "lattice thermal conductivity", "of": {"temperature_K": 300}, "method": {"name": "the phonons' Boltzmann equation with three-phonon, four-phonon and isotope scattering but none by spins, and wave-like tunnelling between branches, on forces from r²SCAN", "program": "The DFT code, phono3py 4.13 and FourPhonon 1.3, with our own scripts for the force constants", "known_error": "In our test of r²SCAN near 300 K on 7 crystals with such strongly damped phonons, it was typically a factor of 1.4 from the measured value, and mostly too low. None of those was a metal or a magnet, or held hydrogen."}, "notes": ["The crystal is taken as perfectly ordered, and any mixing of its elements on one kind of site, as in a solid solution, would usually lower the conductivity, and greatly if their masses differ widely.", "The conductivity is a mean over directions, for the perfect lattice as it is at 0 K, whether or not that survives to this temperature.", "The force constants were fitted to the forces in 62 randomly displaced supercells, with Born charges found by perturbation theory with PBEsol, on the crystal as relaxed in that.", "The strongest bonds set the cubic forces' share, which says little of a loosely held atom.", "The carriers' medians are weighted by the heat that each mode carries, and that of the free path needn't be the product of the other two. These medians follow whichever modes still carry the heat, so more scattering can raise them.", "Branches are counted from the lowest at each wavevector.", "The phonons' mesh has 726 wavevectors, and a listed mode's share of the heat is that of all its equivalent wavevectors together. The modes nearest Γ also stand for the longer waves that the mesh misses, so their shares, and those of the lowest frequencies, depend on the mesh. The four-phonon rates are sampled at random, so the lifetime and share of a mode that is scattered mostly that way can be far off.", "Tunnelling between branches is in the conductivity, and is left out of the shares of the heat and of the medians.", "An element's sites are numbered in the order in which the structure lists them.", "The heat capacity and the diffusivity too are the vibrations' alone.", "Wavevectors q are in the reciprocal axes of the conventional cell.", "The remaining notes are on the crystal's structure and ground state.", "Where the moments lie on non-metals, the gap in r²SCAN can be far narrower than a hybrid functional's.", "r²SCAN can choose the wrong magnetic order, or give one to a crystal that really has none."], "caution": "Some of these results are doubtful; see the notes after them.", "structure": {"cell": {"a": 4.692, "b": 5.313, "c": 13.539}, "sites": [["Ag", "2a", 0, 0, 0], ["Ba", "4i", 0, 0, 0.3189], ["F", "4h", 0, 0.1891, 0.5], ["F", "4j", 0.5, 0, 0.2204], ["F", "8l", 0, 0.2412, 0.1072]], "relaxed_in": "r²SCAN", "starting_structure": "a calculated one from the Alexandria database"}, "values": {"conductivity_W_per_m_K": 1.2, "conductivity_by_axis_W_per_m_K": {"a": 1.2, "b": 1.5, "c": 1.0}, "isotopically_pure_conductivity_W_per_m_K": 1.2, "conductivity_in_100_nm_grains_W_per_m_K": 1.1, "conductivity_by_axis_within_one_100_nm_grain_W_per_m_K": {"a": 1.1, "b": 1.4, "c": 0.89}, "frequency_below_which_heat_is_carried_in_100_nm_grains_cm-1": {"50%": 56, "90%": 209}, "percent_of_heat_by_the_lowest_three_branches_in_100_nm_grains": 58, "lattice_thermal_diffusivity_mm2_per_s": 0.51, "isochoric_heat_capacity_MJ_per_m3_K": 2.41, "heat_carriers": {"median_free_path_nm": 5.3, "median_speed_km_per_s": 1.8, "median_lifetime_ps": 2.8, "percent_of_heat_capacity_that_carries_half_the_heat": 1.6}, "frequency_below_which_heat_is_carried_cm-1": {"50%": 49, "90%": 196}, "percent_of_heat_by_frequency_cm-1": {"0 to 25": 19, "25 to 50": 33, "50 to 75": 15, "75 to 100": 11, "100 to 125": 9, "125 to 150": 2, "150 to 175": 1, "175 to 200": 2, "200 to 225": 2, "225 to 250": 3, "over 250": 5}, "percent_of_heat_by_branch": {"1": 17, "2": 27, "3": 20, "4": 5, "5": 3, "6": 4, "7 to 33": 25}, "modes_that_carry_the_most_heat": [{"branch": 3, "at": "q = (1/11, 1/11, 0)", "equivalent_wavevectors": 4, "frequency_cm-1": 32, "speed_km_per_s": 3.6, "lifetime_ps": 10, "percent_of_heat": 2.6}, {"branch": 2, "at": "q = (0, 1/11, 0)", "equivalent_wavevectors": 2, "frequency_cm-1": 15, "speed_km_per_s": 2.6, "lifetime_ps": 37, "percent_of_heat": 2.5}, {"branch": 3, "at": "q = (1/11, 0, 0)", "equivalent_wavevectors": 2, "frequency_cm-1": 26, "speed_km_per_s": 3.9, "lifetime_ps": 13, "percent_of_heat": 2.4}, {"branch": 3, "at": "q = (0, 1/11, 1/3)", "equivalent_wavevectors": 4, "frequency_cm-1": 41, "speed_km_per_s": 3.9, "lifetime_ps": 5.8, "percent_of_heat": 2.2}, {"branch": 3, "at": "q = (1/11, 1/11, 1/3)", "equivalent_wavevectors": 8, "frequency_cm-1": 46, "speed_km_per_s": 3.5, "lifetime_ps": 4.2, "percent_of_heat": 2.1}, {"branch": 2, "at": "q = (1/11, 0, 1/3)", "equivalent_wavevectors": 4, "frequency_cm-1": 25, "speed_km_per_s": 2.5, "lifetime_ps": 13, "percent_of_heat": 1.9}, {"branch": 2, "at": "q = (0, 0, 1/3)", "equivalent_wavevectors": 2, "frequency_cm-1": 22, "speed_km_per_s": 2.7, "lifetime_ps": 15, "percent_of_heat": 1.8}, {"branch": 1, "at": "q = (1/11, 1/11, 0)", "equivalent_wavevectors": 4, "frequency_cm-1": 20, "speed_km_per_s": 2.3, "lifetime_ps": 15, "percent_of_heat": 1.6}], "heat_capacity_weighted_anharmonic_linewidth_percent_of_frequency": 5.5, "cubic_forces_at_classical_thermal_displacements_percent_of_harmonic": 27, "four_phonon_percent_of_heat_carrying_phonons_scattering": 17, "tunnelling_percent_of_conductivity": 21}, "ground_state": {"method": "r²SCAN", "program": "dft", "energy_above_hull_meV_per_atom": 40, "magnetic_order": "antiferromagnetic"}, "notes_on_the_results": {"notes": ["The forces are those of the antiferromagnetic state that was calculated, at 0 K. Its spins then have less symmetry than the crystal, so the fit averages the force constants over their domains, and misses the harmonic forces by 5.7%. Heat that the spins carry is left out, and so is their scattering of phonons. That scattering would lower the lattice's part, above all where the spins are disordered. In our test at 300 K, MnF₂, MnO and MnTe, and NiO and Fe₂O₃ with a U, came out at 0.7 to 1.4 times their measured conductivities, but Cr₂O₃ at 3.4 times.", "The conductivity would be 20% higher without four-phonon scattering, and 1% lower in the relaxation-time approximation.", "Our own correction for the longest sound waves, which phono3py's mesh samples poorly, gives 9% of the conductivity.", "The grains' walls are taken to scatter every phonon. The conductivity in grains includes 0.26 W/(m K) of tunnelling, which was calculated again with the walls' scattering added to the modes' widths. The values by axis within one grain include tunnelling.", "Tunnelling isn't calculated again for the mean values without four-phonon scattering and with one isotope of each element, but is held at 0.26 W/(m K).", "By the fitted force constants, the lowest optical mode at Γ is 57 cm⁻¹, moving the atoms mostly along b, with 66% of its kinetic energy on F (48% on F1 and 18% on F3) and 26% on Ag; and the lowest mode of the waves that double the cell, at the zone-boundary point q = (0, 0, 1), is 44 cm⁻¹, moving the atoms mostly along a, with 87% of its kinetic energy on Ba and 13% on F. A mode can be low because its atoms are heavy, so these shares needn't show which atom is held most loosely.", "At 300 K its phonons are strongly damped. Heat then also shifts their frequencies, which is left out, and can change the value by a third or more.", "A separate calculation of its harmonic spectrum, by frozen waves, found no imaginary mode at its own wavevectors.", "The remaining notes are on the crystal's structure and ground state.", "Started from a learned potential's guess instead, DFT relaxes the crystal into another form, with space group C2/m and 15.28 Å³ per atom, which is 29 meV per atom lower, and which the energy above the hull doesn't count."]}, "run_times": {"this_property": ["Drawing of randomly displaced supercells: 2 s on 4 vCPUs (Intel Xeon).", "r²SCAN single point, 66 runs (spin-polarised): from 19 s (66 atoms, 6 k-points) to 2.1 min (110 atoms, 6 k-points) on 16 vCPUs (AMD EPYC), summing to 58 min.", "PBEsol single point (22 atoms, 30 k-points, spin-polarised): 19 s on 4 vCPUs (AMD EPYC).", "PBEsol single point, 2 runs (22 atoms, spin-polarised): 19 s (120 k-points) and 25 s (192 k-points) on 16 vCPUs (AMD EPYC).", "PBEsol relaxation (22 atoms, 60 k-points, spin-polarised, 7 steps): 22 s on 16 vCPUs (AMD EPYC).", "PBEsol single point with band energies, 2 runs (22 atoms, 120 k-points, spin-polarised): 22 s (bands at 17 k-points) and 41 s (bands at 142 k-points) on 16 vCPUs (AMD EPYC).", "PBEsol DFPT permittivity and Born charges with their ground state (22 atoms, 120 k-points, further k-points of its own for the field's response, spin-polarised): 2.2 min on 16 vCPUs (AMD EPYC).", "phono3py and FourPhonon, phonon Boltzmann transport with three-phonon scattering and randomly sampled four-phonon processes, after a fit of force constants to given forces (11 atoms, 726 three-phonon q-points): 2.8 min on 16 vCPUs (AMD EPYC).", "Together these used 17 vCPU-hours."]}}